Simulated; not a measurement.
{"title": "The residual resistivity of CoSi2 (fluorite) with Ir on sites of Co, 2.9 for each 100 of all its sites, which is 9% of its Co sites", "composition, at.%": {"Co": 30.4, "Si": 66.7, "Ir": 2.9}, "the perfect crystal": "CoSi2 (fluorite), Fm-3m (225)", "series": ["The residual resistivity of CoSi2 (fluorite) with Ir on sites of Co", "The residual resistivity of CoSi2 (fluorite) with defects, about 3 for each 100 of all the crystal's sites", "The residual resistivity of silicides with Ir on sites of the other element, about 3 for each 100 of all the crystal's sites"], "method": "The Kubo–Greenwood formula, summed by our own script on the levels and velocities of plane-wave PAW DFT in VASP 6.6.1, in r²SCAN, PBEsol and LDA, all on structures that PBEsol relaxed at 400 eV on 2×2×2 k-points. Each method has one self-consistent run on each cell, on 8 other inequivalent k-points, at 400 eV, with a Gaussian smearing of 0.1 eV and the PBE PAW datasets Si, Co and Ir. These cells have no spin, since PBEsol, begun with parallel moments, had kept none over 0.15 μB by the end of its relaxation, though its iterations can lose weak ones. A periodic cell conducts perfectly by itself, so each one's conductivity, as a mean over directions, was summed with an added scattering rate η of 0.1 to 0.5 eV (a Lorentzian's half width), and fitted to 1/(ρ + aη) + cη. The result is the cells' mean ρ, and the extrapolation is our own. The atoms are at rest, so it leaves out phonons, as well as grain boundaries, surfaces, spin–orbit coupling and localisation beyond the cell.", "structures found by": "Three supercells of different shapes each had 69 Co and 138 Si sites. In each, 6 random Co atoms were replaced by Ir. Each cell was shaken and relaxed on the learned potential PET-MAD, and PBEsol then relaxed its atoms and its cell. The disorder is frozen in, and wasn't annealed. We didn't calculate whether the crystal would hold so much, or would hold it in this form, so a real film may instead have other defects, clusters or a second phase.", "our tests": "We compared about 680 of our results with about 3 defects for each 100 sites, in PBEsol, with the dilute limit by another method and program, which they needn't match exactly. In hosts with ample carriers, about 530 defects with no spin gave a median of 0.99 times that limit, with four fifths between 0.78 and 1.22 times, and all between 0.3 and 2.5. Another 70 weak scatterers, whose limit is under 5 µΩ·cm, gave 0.8 to 2.3 times, and 34 that were run with spin 0.2 to 1.9. In semimetals and other hosts with few carriers, 46 gave 0.1 to 3.3 times. That leaves out the cases that we call unresolved and ten whose guests lay in another place, and no larger amount was compared. The functionals share these errors, so their spread is no bound on them.", "lab check": "This method narrowly passed its lab check on crystals. r²SCAN (or PBEsol, for three with moments) was off by a factor of 1.32 on average, where our limit for passing is 1.35, against the measured residual resistivities of 21 crystals with 2 to 26% of vacancies or solutes. It gave 0.6 to 1.3 times the measured value, but 3.5 times for one nitride whose perfect crystal is unstable. It put in the right order all ten pairs that differ only in amount, and whose measured values differ by over 20%. None had interstitials or exchanged atoms, and none was of NiAl, TiN, Ru, Mo, Rh or Ir.", "doubts": ["Some of these results are doubtful; see the notes after them."], "results": {"r²SCAN": {"the residual resistivity, in µΩ·cm": 7.3, "the same from each cell alone, µΩ·cm": [7.0, 6.9, 8.1], "the same from η of 0.2 to 0.6 eV, µΩ·cm": 9.0, "the same for the perfect crystal, which should give zero, µΩ·cm": 0.3, "states at the Fermi level, per eV and atom": 0.3, "the perfect crystal's states there": 0.31}, "PBEsol": {"the residual resistivity, in µΩ·cm": 7.0, "the same from each cell alone, µΩ·cm": [6.7, 6.8, 7.4], "the same from η of 0.2 to 0.6 eV, µΩ·cm": 8.7, "the same for the perfect crystal, which should give zero, µΩ·cm": 0.4, "states at the Fermi level, per eV and atom": 0.32, "the perfect crystal's states there": 0.34}, "LDA": {"the residual resistivity, in µΩ·cm": 6.9, "the same from each cell alone, µΩ·cm": [6.6, 6.7, 7.4], "the same from η of 0.2 to 0.6 eV, µΩ·cm": 8.6, "the same for the perfect crystal, which should give zero, µΩ·cm": 0.4, "states at the Fermi level, per eV and atom": 0.32, "the perfect crystal's states there": 0.34}}, "the methods' range, as % of their mean": 6, "the resistivity over the number of defects for each 100 of all the sites, µΩ·cm": {"r²SCAN": 2.5, "PBEsol": 2.4, "LDA": 2.4}, "each element's rough share of the states at the Fermi level within the atoms' spheres, in r²SCAN, %": {"Co": 73, "Si": 22, "Ir": 6}, "the relaxed cells, in PBEsol": {"density, g/cm³": 5.52, "the perfect crystal's density, g/cm³": 5.09, "swelling over the perfect crystal with as many sites, % by volume (unsure by 0.5 points or more)": 1.7, "the largest principal strain of any cell against the perfect crystal, at equal volumes, % (unsure by up to 2 points)": 0.4, "rms move of the atoms from their sites, Å": 0.07, "shortest and typical distance from an atom of the first element to the nearest of the second, Å": {"Ir–Ir": [3.77, 3.85], "Ir–Co": [3.74, 3.77], "Ir–Si": [2.41, 2.42], "Co–Co": [3.69, 3.74], "Co–Si": [2.27, 2.29], "Si–Si": [2.5, 2.6]}}, "the first cell": {"vectors, Å": [[5.338, -8.032, 8.065], [-10.659, -8.015, -2.682], [7.984, -8.007, -10.713]], "atoms, Å": [["Si", 1.36, -14.63, -9.27], ["Si", 3.99, -12.01, -6.66], ["Si", 4.0, -11.99, -9.34], ["Si", 6.64, -9.36, -6.66], ["Si", 6.64, -9.35, -9.31], ["Si", -1.42, -14.62, -9.28], ["Si", 1.31, -17.38, -6.64], ["Si", 3.93, -14.63, -3.92], ["Si", 3.93, -14.63, -6.71], ["Si", 6.66, -12.02, -3.99], ["Si", 6.66, -12.03, -6.64], ["Si", -1.35, -17.36, -6.66], ["Si", -1.42, -17.44, -9.27], ["Si", 1.3, -14.69, -6.65], ["Si", 3.94, -17.43, -3.9], ["Si", 6.66, -14.71, -1.3], ["Si", 6.74, -14.65, -3.9], ["Si", 9.31, -12.02, -1.3], ["Si", 9.32, -12.04, -3.96], ["Si", 1.31, -17.36, -3.97], ["Si", 6.68, -17.38, -1.28], ["Si", 3.98, -6.67, -6.68], ["Si", 9.33, -14.72, -1.27], ["Si", 1.31, -20.03, -1.29], ["Si", 1.31, -20.05, -3.96], ["Si", 3.99, -17.36, -1.29], ["Si", -1.34, -12.02, -9.34], ["Si", 1.32, -9.34, -6.69], ["Si", -1.34, -14.71, -6.66], ["Si", 1.32, -12.01, -4.01], ["Si", 1.33, -12.01, -6.67], ["Si", 3.99, -9.35, -4.01], ["Si", 4.0, -9.36, -6.66], ["Si", -4.02, -14.68, -6.68], ["Si", -4.01, -14.69, -9.34], ["Si", -1.36, -12.0, -6.67], ["Si", 1.33, -14.71, -4.0], ["Si", 3.99, -12.02, -1.33], ["Si", 4.01, -12.03, -3.99], ["Si", 6.65, -9.35, -1.34], ["Si", 6.65, -9.36, -3.98], ["Si", -1.34, -14.69, -4.01], ["Si", 1.34, -17.39, -1.32], ["Si", 4.0, -14.7, 1.34], ["Si", 4.01, -14.71, -1.31], ["Si", 6.66, -12.03, 1.33], ["Si", 6.68, -12.03, -1.31], ["Si", -1.35, -17.36, -1.34], ["Si", -1.34, -17.38, -4.0], ["Si", 1.33, -14.68, -1.33], ["Si", 6.68, -14.72, 1.36], ["Si", -6.68, -12.02, -6.72], ["Si", 9.33, -12.05, 1.36], ["Si", -4.01, -9.35, -6.72], ["Si", -3.99, -12.04, -6.7], ["Si", -1.34, -9.34, -4.04], ["Si", -1.33, -9.36, -6.71], ["Si", 1.34, -6.67, -4.05], ["Si", -1.32, -12.03, -4.03], ["Si", 1.35, -9.36, -1.36], ["Si", 1.36, -9.37, -4.03], ["Si", 3.99, -6.67, -1.36], ["Si", 4.0, -6.69, -4.02], ["Si", -4.0, -12.04, -4.04], ["Si", -1.31, -14.72, -1.37], ["Si", 1.35, -12.02, 1.33], ["Si", 1.36, -12.04, -1.35], ["Si", 3.99, -9.35, 1.3], ["Si", 4.01, -9.36, -1.34], ["Si", -4.01, -14.7, -1.39], ["Si", -4.0, -14.71, -4.03], ["Si", -1.32, -12.01, -1.38], ["Si", 1.34, -14.7, 1.33], ["Si", 4.06, -11.96, 3.94], ["Si", 4.01, -12.03, 1.33], ["Si", 6.6, -9.41, 3.94], ["Si", 6.67, -9.37, 1.32], ["Si", -1.28, -14.63, 1.25], ["Si", 1.34, -4.01, -4.04], ["Si", -6.62, -9.45, -3.99], ["Si", -1.26, -17.45, 1.28], ["Si", -4.06, -6.73, -4.12], ["Si", -3.99, -9.36, -4.06], ["Si", -1.19, -6.69, -1.35], ["Si", -1.26, -6.74, -4.11], ["Si", 1.33, -4.02, -1.38], ["Si", -4.0, -12.03, -1.39], ["Si", -1.23, -9.43, 1.41], ["Si", -1.26, -9.42, -1.43], ["Si", 1.35, -6.69, 1.32], ["Si", 1.36, -6.68, -1.36], ["Si", -6.67, -12.06, -1.35], ["Si", -6.66, -12.05, -4.05], ["Si", -4.05, -9.42, -1.42], ["Si", -1.32, -12.03, 1.3], ["Si", 1.36, -9.36, 4.04], ["Si", 1.36, -9.35, 1.31], ["Si", 3.94, -6.76, 3.96], ["Si", 3.99, -6.68, 1.31], ["Si", -3.91, -11.99, 1.25], ["Si", -1.28, -14.61, 4.1], ["Si", -4.05, -3.94, -1.25], ["Si", 1.29, -11.95, 3.94], ["Si", 4.0, -9.36, 6.73], ["Si", 4.0, -9.35, 4.02], ["Si", -3.99, -14.71, 4.21], ["Si", -3.99, -14.7, 1.16], ["Si", -1.32, -12.03, 4.05], ["Si", 1.27, -1.39, -1.27], ["Si", -6.62, -6.62, -1.37], ["Si", -6.63, -9.43, -1.41], ["Si", 3.93, -14.63, -9.29], ["Si", -4.12, -6.68, -1.32], ["Si", 6.65, -12.01, -9.36], ["Si", -1.27, -3.94, -1.27], ["Si", -9.4, -9.45, -1.37], ["Si", -4.07, -9.43, 1.42], ["Si", 6.74, -14.63, -6.73], ["Si", -1.25, -6.62, 1.41], ["Si", 9.32, -12.04, -6.67], ["Si", 1.33, -4.03, 1.37], ["Si", 1.36, -17.44, -9.29], ["Si", 4.05, -19.98, -6.59], ["Si", 6.72, -17.43, -3.89], ["Si", -1.24, -9.41, 3.97], ["Si", 9.33, -14.71, -3.98], ["Si", 1.36, -6.69, 4.06], ["Si", 1.25, -20.0, -6.58], ["Si", -6.74, -11.99, 1.29], ["Si", 3.93, -17.44, -6.71], ["Si", 6.66, -20.02, -3.95], ["Si", 4.0, -9.34, -9.33], ["Si", 9.34, -17.37, -3.97], ["Si", 11.97, -14.7, -1.26], ["Si", 11.92, -14.76, -3.91], ["Si", 3.98, -20.02, -3.94], ["Si", -1.42, -14.61, -12.06], ["Si", 1.31, -12.0, -9.32], ["Co", 2.64, -13.32, -10.66], ["Co", 5.33, -10.66, -10.68], ["Co", -0.03, -18.72, -7.98], ["Co", 2.63, -16.04, -7.98], ["Co", 5.33, -13.33, -8.01], ["Co", 7.97, -10.72, -7.99], ["Co", 2.64, -18.71, -5.29], ["Co", 8.02, -13.36, -5.31], ["Co", 5.33, -18.71, -2.6], ["Co", 8.02, -16.05, -2.61], ["Co", 10.63, -13.38, -2.6], ["Co", -2.7, -13.33, -10.68], ["Co", -2.7, -16.03, -7.99], ["Co", -0.02, -13.34, -7.98], ["Co", 2.67, -10.68, -8.0], ["Co", 5.33, -8.02, -7.98], ["Co", -0.01, -16.04, -5.32], ["Co", 2.65, -13.34, -5.33], ["Co", 5.33, -10.7, -5.32], ["Co", -0.02, -18.71, -2.65], ["Co", 2.65, -16.03, -2.63], ["Co", 5.34, -13.36, -2.63], ["Co", 7.99, -10.69, -2.65], ["Co", 5.34, -16.04, 0.03], ["Co", 8.0, -13.38, 0.03], ["Co", -5.34, -13.35, -8.03], ["Co", -2.68, -10.68, -8.03], ["Co", -2.67, -13.37, -5.35], ["Co", -0.01, -10.67, -5.36], ["Co", 2.67, -8.02, -5.36], ["Co", -2.67, -16.04, -2.69], ["Co", 0.01, -13.36, -2.69], ["Co", 2.68, -10.7, -2.68], ["Co", 5.32, -8.02, -2.67], ["Co", 0.01, -16.04, -0.01], ["Co", 2.67, -13.37, 0.01], ["Co", 5.33, -10.69, 0.0], ["Co", 5.35, -13.37, 2.66], ["Co", 7.99, -10.71, 2.67], ["Co", -5.32, -10.71, -5.38], ["Co", -2.67, -8.02, -5.4], ["Co", -5.34, -13.36, -2.7], ["Co", -2.67, -10.69, -2.73], ["Co", 0.04, -8.03, -2.72], ["Co", 2.66, -5.34, -2.71], ["Co", -2.64, -13.35, -0.09], ["Co", 0.03, -10.71, -0.02], ["Co", 2.67, -8.01, -0.04], ["Co", -0.01, -13.34, 2.66], ["Co", 2.68, -10.66, 2.65], ["Co", 5.31, -8.04, 2.62], ["Co", 5.33, -10.69, 5.36], ["Co", -8.01, -10.75, -2.69], ["Co", -5.34, -8.03, -2.71], ["Co", -5.34, -10.72, -0.02], ["Co", 0.04, -5.33, 0.0], ["Co", -2.64, -10.72, 2.69], ["Co", 0.06, -8.02, 2.69], ["Co", 2.65, -5.36, 2.68], ["Co", -2.64, -13.32, 5.44], ["Co", 0.02, -10.69, 5.39], ["Co", 2.67, -8.04, 5.39], ["Co", 7.95, -8.02, -10.66], ["Ir", -0.02, -16.04, -10.69], ["Ir", 5.34, -16.04, -5.33], ["Ir", -2.66, -16.03, 2.69], ["Ir", -2.67, -5.33, -2.71], ["Ir", -2.65, -8.05, 0.04], ["Ir", -5.32, -13.37, 2.69]]}, "notes_on_the_results": {"doubts": ["In r²SCAN, PBEsol and LDA a higher range of η moves the value by over 20%."]}, "run_times": ["relaxations with the learned potential PET-MAD, and not DFT, 4 runs (207 atoms): 40 to 48 s each on 4 vCPUs (AMD EPYC, Intel Xeon).", "PBEsol test for moments, in VASP, 4 runs (207 atoms): 1,110 to 2,095 s each on 32 vCPUs (AMD EPYC).", "PBEsol relaxation, in VASP, 4 runs (207 atoms): 724 to 3,233 s each on 32 vCPUs (AMD EPYC).", "r²SCAN single point with optical matrix elements, in VASP, 6 runs (207 atoms): 1,661 to 3,504 s each on 32 vCPUs (AMD EPYC, Intel Xeon).", "PBEsol single point with optical matrix elements, in VASP, 6 runs (207 atoms): 1,045 to 1,698 s each on 32 vCPUs (AMD EPYC, Intel Xeon).", "LDA single point with optical matrix elements, in VASP, 6 runs (207 atoms): 1,240 to 1,975 s each on 32 vCPUs (AMD EPYC, Intel Xeon)."]}